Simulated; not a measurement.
{"formula": "BaFe2As2", "space_group": "I4/mmm", "property": "effective masses", "method": {"name": "HSE06 without spin–orbit coupling or phonons, as the bare bands' conductivity masses, averaged over each edge's carriers at 300 K", "program": "dft"}, "notes": ["The masses are averaged over any magnetic domains, with the moments held in their order, which a real crystal may have lost at 300 K.", "Holes at 300 K, from the DFT code's levels in HSE06, without spin–orbit coupling, which isn't set up here for magnets. The sums are on a k-mesh of 5,184 points, which is filled where there are carriers. HSE06's levels were found at 177 distinct points, and give a gap of 0.34 eV.", "HSE06 can open a false gap in a magnetic chalcogenide, pnictide or intermetallic compound of V, Cr, Fe, Co or Ni that is really a metal, or make a real gap far too wide: in one of our tests three times the measured one.", "The remaining notes are on the crystal's structure and ground state.", "In square sheets of Fe in tetrahedra, r²SCAN gives moments that are too large, and often a gap. Real crystals with such sheets are mostly metals, with smaller moments or, as in FeSe and LiFeAs, no magnetic order.", "r²SCAN can give a metal moments that are too large, or that the real one lacks, and can choose the wrong order."], "caution": "Some of these results are doubtful; see the notes after them.", "values": {"electron_mass_mₑ": 0.27, "electron_mass_in_the_lightest_direction_mₑ": 0.2, "electron_mass_in_the_heaviest_direction_mₑ": 0.31, "electron_density_of_states_mass_mₑ": 0.27, "effective_density_of_conduction_states_at_300_K_per_cm3": 3.6e+18, "hole_mass_mₑ": 0.74, "hole_mass_in_the_lightest_direction_mₑ": 0.51, "hole_mass_in_the_heaviest_direction_mₑ": 8.4, "hole_density_of_states_mass_mₑ": 1.6, "effective_density_of_valence_states_at_300_K_per_cm3": 5e+19}, "structure": {"cell": {"a": 4.038, "c": 13.198}, "sites": [["Ba", "2a", 0, 0, 0], ["Fe", "4d", 0, 0.5, 0.25], ["As", "4e", 0, 0, 0.3546]], "relaxed_in": "r²SCAN", "starting_structure": "a measured one from the Crystallography Open Database"}, "ground_state": {"method": "r²SCAN", "program": "dft", "energy_above_hull_meV_per_atom": 0, "magnetic_order": "antiferromagnetic"}, "notes_on_the_results": {"notes": ["Electrons at 300 K, from the DFT code's levels in HSE06, without spin–orbit coupling, which isn't set up here for magnets. The sums are on a k-mesh of 34,560 points, which is filled where there are carriers. HSE06's levels were found at 125 distinct points, and give a gap of 0.34 eV.", "Over all their valleys, the conductivity mass is 0.31 mₑ in the ab plane and 0.20 along c, with a harmonic mean of 0.27. The density-of-states mass is 0.27 mₑ, and so the complexity factor is 1.0, which is that mass over the conductivity mass's harmonic mean in all three directions, both unrounded, to the power 3/2. Among the calculated states within 0.1 eV of the edge, the next band of its spin lies at least 0.28 eV higher at the same wavevector.", "About 3% of the electrons lie well away from the edge, where they were counted only on a coarse k-mesh, and as carrying no current.", "The magnetic cell is twice as large as the crystal's primitive cell. That folds the bands, so the next band can be the same one, brought from another wavevector.", "The least direct gap is only 0.58 eV. Light masses often go nearly as that gap, and then share HSE06's error in it. Their mean at 300 K can be well above the mass at the edge itself.", "Over all their valleys, the conductivity mass is 0.51 mₑ in the ab plane and 8.38 along c, with a harmonic mean of 0.74. The density-of-states mass is 1.58 mₑ, and so the complexity factor is 3.1, which is that mass over the conductivity mass's harmonic mean in all three directions, both unrounded, to the power 3/2. Among the calculated states within 0.1 eV of the edge, the next band of its spin lies at least 0.55 eV lower at the same wavevector.", "The remaining notes are on the crystal's structure and ground state.", "Its volume ends 5% larger than in the measured structure from which it began, which is beyond the usual error.", "In its magnetic order, a distortion strains the crystal by up to 2.2%, which is averaged out in the structure that is given."], "on_the_method": {"known_error": "We have no test on magnets or on so narrow a gap, and in our tests on 15 crystals without moments and with gaps over 1 eV, HSE06's electron masses were typically 10% from the measured ones, while holes' are less sure."}}, "run_times": {"this_property": ["HSE06 single point with band energies, 50 runs (10 atoms, 90 k-points, spin-polarised): from 3.8 min to 23 min (both of those: bands at 5 k-points) on 16 vCPUs, summing to 7.9 h.", "HSE06 single point (10 atoms, 90 k-points, spin-polarised): 4.7 min on 16 vCPUs (Intel Xeon).", "Together these used 127 vCPU-hours."]}}